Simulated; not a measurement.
{"formula": "TmPdGa2", "space_group": "Cmcm", "property": "surface energy and work function", "of": {"face": "(0 0 1)", "termination": "Ga, with TmPd at 1.29 Å beneath it as cut"}, "method": {"name": "r²SCAN on a slab", "program": "our DFT code", "known_error": "In our r²SCAN tests, work functions were 0.2 eV too low on average and up to 0.7 (37 faces of 16 crystals), and five elements' mean surface energies within 21% of measurement; compounds' are untested."}, "notes": ["The surface stress is rough: in our test on one face of a metal, it went from 0.8 to 1.9 N/m with the mesh and the thickness.", "The cut breaks 18.4 Tm–Ga (2.97 Å), 9.2 Pd–Ga (2.62 Å) and 4.6 Ga–Ga (2.64 Å) bonds per nm², for the two new faces together.", "The slab is bare and stoichiometric. A learned potential (PET-OMat) chose its cut and starting positions, from which r²SCAN relaxed it. A reconstruction may have been missed, and no other thickness was tried.", "The remaining notes are on the crystal's structure and ground state.", "Tm is calculated as trivalent, with its 4f electrons held in the core, so their moment and levels are left out. Its PAW file is pslibrary's, regenerated with an added f projector that was set by agreement with VASP."], "structure": {"cell": {"a": 4.36, "b": 9.983, "c": 6.539}, "sites": [["Tm", "4c", 0, 0.0874, 0.25], ["Pd", "4c", 0, 0.7987, 0.25], ["Ga", "8f", 0, 0.3726, 0.0535]], "relaxed_in": "r²SCAN", "starting_structure": "a measured one from the Crystallography Open Database", "slab": {"atoms": 16, "thickness_A": 13.1, "surface_cell": {"a": 4.36, "b": 5.45, "gamma": 66.4}}}, "values": {"surface_energy_J_per_m2": 1.54, "work_function_eV": 4.09, "tensile_surface_stress_averaged_over_directions_N_per_m": 1.3, "outer_atoms_move_out_from_slab_middle_A": {"Ga": -0.22}}, "ground_state": {"method": "r²SCAN", "program": "our DFT code", "energy_above_hull_meV_per_atom": 0, "magnetic_order_without_4f_moments": "none"}, "run_times": {"this_property": ["The learned potential PET-OMat, first guess at the structure, which DFT may not use (8 atoms): 9 s on 4 vCPUs (AMD EPYC).", "The learned potential PET-OMat, screening and relaxations of candidate slabs, 3 runs (at most 112 atoms): from 38 s (1 face) to 2.5 min (13 faces) on 16 vCPUs (AMD EPYC), summing to 4.0 min.", "Our DFT code, r²SCAN relaxation in a fixed cell, 5 runs (cell with vacuum): from 33 s (24 atoms, 54 k-points, 5 steps) to 69 s (24 atoms, 42 k-points, 5 steps) on 16 vCPUs (Intel Xeon), summing to 4.0 min.", "Our DFT code, r²SCAN single point, 8 runs: from 19 s (8 atoms, 1,521 k-points) to 89 s (24 atoms, 117 k-points, cell with vacuum) on 16 vCPUs (Intel Xeon), summing to 7.1 min.", "Together these used 4.0 vCPU-hours.", "These runs were for 5 cuts of its faces together."]}}